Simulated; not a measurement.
{"formula": "C16H16BrNO4", "space_group": "Cc", "property": "orbital make-up of the electronic states", "method": {"name": "r²SCAN+rVV10, with Löwdin's projections of the states", "program": "our DFT code", "known_error": "In our tests on 61 crystals, our DFT code and VASP agreed within 0.05 eV on a centre and 1 point on a share nine times in ten, but another choice of orbitals often changes a share by 10 to 60% of itself, and typically moves a centre by 0.1 eV, or by 0.3 for an early metal's d and 0.7 for a metal's p."}, "notes": ["Our DFT code projects the states on free atoms' orbitals, made orthogonal by Löwdin's method, and our own script averages over energy, so counts and shares are approximate.", "A shell's centre is the mean energy of the middle 80% of its filled states, over all its element's atoms, and its marks are the means around their 10% and 90% points. Its count includes its share of the bonds, so a formally empty shell has one too.", "Energies are from the valence-band top, and states are counted down to −12 eV. A shell may have gaps between its marks, so its centre is a mean and needn't be a level. Weight in a distant band can pull a mark far out, and the centre too.", "The shares of the highest filled and the lowest empty state are means over any states that are degenerate with them. Those within 0.3 eV can differ, since a flatter band nearby can outweigh that state.", "The rest of the states lies in shells that aren't named, such as most elements' outer s, or in no orbital, as between the atoms.", "These states are calculated without spin–orbit coupling, which would split Br 4p.", "The remaining notes are on the crystal's structure and ground state.", "In a crystal of molecules, the gap in r²SCAN+rVV10 was typically 35 to 45% narrower than by G₀W₀ in our tests."], "caution": "Some of these results are doubtful; see the notes after them.", "values": {"filled_shells": {"C 2p": {"electrons_per_atom": 2.7, "centre_eV": -5.17, "lower_mark_eV": -9.2, "upper_mark_eV": -1.1}, "H 1s": {"electrons_per_atom": 0.7, "centre_eV": -5.63, "lower_mark_eV": -9.5, "upper_mark_eV": -2.8}, "O 2p": {"electrons_per_atom": 4.3, "centre_eV": -4.13, "lower_mark_eV": -7.8, "upper_mark_eV": -0.9}, "N 2p": {"electrons_per_atom": 3.7, "centre_eV": -6.03, "lower_mark_eV": -10.5, "upper_mark_eV": -1.1}, "Br 4p": {"electrons_per_atom": 5.0, "centre_eV": -2.43, "lower_mark_eV": -5.5, "upper_mark_eV": -1.0}}, "shares_within_0.3_eV_of_the_valence_band_top_percent": {"C 2p": 61, "O 2p": 21, "Br 4p": 8, "N 2p": 7, "H 1s": 2, "the rest": 2}, "shares_within_0.3_eV_of_the_conduction_band_bottom_percent": {"C 2p": 77, "O 2p": 12, "N 2p": 4, "H 1s": 1, "Br 4p": 1, "the rest": 5}, "shares_of_the_highest_filled_state_percent": {"C 2p": 61, "O 2p": 16, "Br 4p": 12, "N 2p": 8, "H 1s": 1, "the rest": 2}, "shares_of_the_lowest_empty_state_percent": {"C 2p": 77, "O 2p": 11, "N 2p": 4, "H 1s": 2, "Br 4p": 1, "the rest": 5}}, "structure": {"cell": {"a": 9.081, "b": 25.644, "c": 7.041, "beta": 110.74}, "sites": [["C", "4a", 0, 0.0479, 0], ["C", "4a", 0.0185, 0.3927, 0.2459], ["C", "4a", 0.0244, 0.3491, 0.131], ["C", "4a", 0.1987, 0.4525, 0.8529], ["C", "4a", 0.2322, 0.2815, 0.6442], ["C", "4a", 0.2421, 0.0964, 0.5469], ["C", "4a", 0.2476, 0.1405, 0.4358], ["C", "4a", 0.3453, 0.3344, 0.9333], ["C", "4a", 0.3771, 0.2916, 0.0636], ["C", "4a", 0.3704, 0.385, 0.013], ["C", "4a", 0.3774, 0.0807, 0.7035], ["C", "4a", 0.3881, 0.1682, 0.477], ["C", "4a", 0.4355, 0.2999, 0.273], ["C", "4a", 0.4265, 0.3929, 0.2237], ["C", "4a", 0.461, 0.3502, 0.3536], ["C", "4a", 0.4728, 0.2563, 0.4215], ["H", "4a", 0.0002, 0.0059, 0.0186], ["H", "4a", 0.1237, 0.4052, 0.3683], ["H", "4a", 0.1343, 0.3287, 0.1616], ["H", "4a", 0.1196, 0.0631, 0.07], ["H", "4a", 0.1395, 0.2686, 0.698], ["H", "4a", 0.1, 0.4267, 0.7751], ["H", "4a", 0.1414, 0.1545, 0.3187], ["H", "4a", 0.1332, 0.0749, 0.5136], ["H", "4a", 0.1838, 0.2867, 0.4803], ["H", "4a", 0.1921, 0.465, 0.9977], ["H", "4a", 0.1959, 0.4863, 0.7585], ["H", "4a", 0.3263, 0.2526, 0.6838], ["H", "4a", 0.2822, 0.2173, 0.2369], ["H", "4a", 0.3588, 0.2524, 0.0033], ["H", "4a", 0.4227, 0.4343, 0.5707], ["H", "4a", 0.5032, 0.355, 0.5162], ["O", "4a", 0.0743, 0.2393, 0.0925], ["O", "4a", 0.2903, 0.3313, 0.7281], ["O", "4a", 0.3454, 0.4264, 0.8839], ["O", "4a", 0.4426, 0.4431, 0.2854], ["N", "4a", 0.3845, 0.2124, 0.3577], ["Br", "4a", 0.3653, 0.0228, 0.8657]], "relaxed_in": "r²SCAN+rVV10", "starting_structure": "a measured one from the Crystallography Open Database"}, "ground_state": {"method": "r²SCAN+rVV10", "program": "our DFT code", "energy_above_hull_meV_per_atom": 267, "magnetic_order": "none"}, "notes_on_the_results": {"notes": ["What a shell has below the lowest energy that is counted, as in the 2s bands of N, O and F, is left out, so its count can be short. That limit may run through a band here, so the marks and centres of N 2p may depend on it.", "The remaining notes are on the crystal's structure and ground state.", "Its volume ends 7% smaller than in the measured structure from which it began. The calculation leaves out thermal and zero-point expansion."]}, "run_times": {"this_property": ["Our DFT code, r²SCAN+rVV10 single point with density of states (76 atoms, 36 k-points, 441-point k-mesh for the density of states): 9.4 min on 16 vCPUs (Intel Xeon)."]}}